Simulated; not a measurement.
{"title": "The residual resistivity of Ni2Si (δ phase) with vacancies on sites of Ni, 12.0 for each 100 of all its sites, which is 18% of its Ni sites", "composition, at.%": {"Si": 37.9, "Ni": 62.1}, "the perfect crystal": "Ni2Si (δ phase), Pnma (62)", "series": ["The residual resistivity of Ni2Si (δ phase) with vacancies on sites of Ni", "The residual resistivity of Ni2Si (δ phase) with defects, about 12 for each 100 of all the crystal's sites", "The residual resistivity of silicides with vacancies on sites of the other element, about 12 for each 100 of all the crystal's sites"], "method": "The Kubo–Greenwood formula, summed by our own script on the levels and velocities of plane-wave PAW DFT in VASP 6.6.1, in r²SCAN, PBEsol and LDA, all on structures that PBEsol relaxed at 400 eV on 2×2×2 k-points. Each method has one self-consistent run on each cell, on 8 other inequivalent k-points, at 400 eV, with a Gaussian smearing of 0.1 eV and the PBE PAW datasets Si and Ni. These cells have no spin, since PBEsol, begun with parallel moments, had kept none over 0.15 μB by the end of its relaxation, though its iterations can lose weak ones. A periodic cell conducts perfectly by itself, so each one's conductivity, as a mean over directions, was summed with an added scattering rate η of 0.1 to 0.5 eV (a Lorentzian's half width), and fitted to 1/(ρ + aη) + cη. The result is the cells' mean ρ, and the extrapolation is our own. The atoms are at rest, so it leaves out phonons, as well as grain boundaries, surfaces, spin–orbit coupling and localisation beyond the cell.", "structures found by": "Three supercells of different shapes each had 64 Si and 128 Ni sites. In each, 23 random Ni atoms were taken out. Each cell was shaken and relaxed on the learned potential PET-MAD, and PBEsol then relaxed its atoms and its cell. The disorder is frozen in, and wasn't annealed. We didn't calculate whether the crystal would hold so much, or would hold it in this form, so a real film may instead have other defects, clusters or a second phase.", "our tests": "We compared about 680 of our results with about 3 defects for each 100 sites, in PBEsol, with the dilute limit by another method and program, which they needn't match exactly. In hosts with ample carriers, about 530 defects with no spin gave a median of 0.99 times that limit, with four fifths between 0.78 and 1.22 times, and all between 0.3 and 2.5. Another 70 weak scatterers, whose limit is under 5 µΩ·cm, gave 0.8 to 2.3 times, and 34 that were run with spin 0.2 to 1.9. In semimetals and other hosts with few carriers, 46 gave 0.1 to 3.3 times. That leaves out the cases that we call unresolved and ten whose guests lay in another place, and no larger amount was compared. The functionals share these errors, so their spread is no bound on them.", "lab check": "This method narrowly passed its lab check on crystals. r²SCAN (or PBEsol, for three with moments) was off by a factor of 1.32 on average, where our limit for passing is 1.35, against the measured residual resistivities of 21 crystals with 2 to 26% of vacancies or solutes. It gave 0.6 to 1.3 times the measured value, but 3.5 times for one nitride whose perfect crystal is unstable. It put in the right order all ten pairs that differ only in amount, and whose measured values differ by over 20%. None had interstitials or exchanged atoms, and none was of NiAl, TiN, Ru, Mo, Rh or Ir.", "results": {"r²SCAN": {"the residual resistivity, in µΩ·cm": 82.8, "the same from each cell alone, µΩ·cm": [77.8, 91.4, 79.1], "the same from η of 0.2 to 0.6 eV, µΩ·cm": 86.4, "the same for the perfect crystal, which should give zero, µΩ·cm": 4.4, "states at the Fermi level, per eV and atom": 0.42, "the perfect crystal's states there": 0.46}, "PBEsol": {"the residual resistivity, in µΩ·cm": 79.0, "the same from each cell alone, µΩ·cm": [73.2, 88.0, 75.9], "the same from η of 0.2 to 0.6 eV, µΩ·cm": 82.9, "the same for the perfect crystal, which should give zero, µΩ·cm": 4.8, "states at the Fermi level, per eV and atom": 0.45, "the perfect crystal's states there": 0.49}, "LDA": {"the residual resistivity, in µΩ·cm": 77.6, "the same from each cell alone, µΩ·cm": [71.3, 86.8, 74.8], "the same from η of 0.2 to 0.6 eV, µΩ·cm": 81.4, "the same for the perfect crystal, which should give zero, µΩ·cm": 4.8, "states at the Fermi level, per eV and atom": 0.44, "the perfect crystal's states there": 0.49}}, "the methods' range, as % of their mean": 7, "the resistivity over the number of defects for each 100 of all the sites, µΩ·cm": {"r²SCAN": 6.9, "PBEsol": 6.6, "LDA": 6.5}, "each element's rough share of the states at the Fermi level within the atoms' spheres, in r²SCAN, %": {"Si": 9, "Ni": 91}, "the relaxed cells, in PBEsol": {"density, g/cm³": 6.82, "the perfect crystal's density, g/cm³": 7.61, "swelling over the perfect crystal with as many sites, % by volume (unsure by 0.5 points or more)": -4.6, "the largest principal strain of any cell against the perfect crystal, at equal volumes, % (unsure by up to 2 points)": 2.4, "rms move of the atoms from their sites, Å": 0.18, "shortest and typical distance from an atom of the first element to the nearest of the second, Å": {"Si–Si": [2.51, 2.96], "Si–Ni": [2.18, 2.25], "Ni–Ni": [2.39, 2.48]}}, "the first cell": {"vectors, Å": [[-9.59, -3.66, -6.865], [-9.622, 3.662, 6.908], [0.014, 11.015, -6.903]], "atoms, Å": [["Si", -10.59, 0.91, 0.05], ["Si", -3.69, 10.12, -7.82], ["Si", -12.86, 12.17, -4.15], ["Si", -10.62, 2.56, 4.03], ["Si", -10.63, 4.53, 0.77], ["Si", -3.77, 2.76, -0.76], ["Si", -12.88, 4.51, 2.66], ["Si", -1.38, 2.86, -2.84], ["Si", -10.65, 8.18, -6.23], ["Si", -3.91, 6.39, -7.6], ["Si", -12.86, 8.37, -4.19], ["Si", -11.02, 10.16, -2.76], ["Si", -15.33, 4.61, 0.79], ["Si", -8.79, 2.69, -0.71], ["Si", -8.15, 0.94, -4.15], ["Si", -6.32, 2.81, -2.6], ["Si", -5.98, 0.92, 0.81], ["Si", -8.67, 13.68, -0.91], ["Si", -8.82, 12.22, -3.98], ["Si", -6.21, 2.69, 4.24], ["Si", -5.56, 4.71, -6.15], ["Si", -8.78, 6.4, -0.68], ["Si", -8.13, 4.62, -4.17], ["Si", -6.3, 6.36, -2.68], ["Si", -5.84, 4.64, 0.82], ["Si", -18.17, 2.78, -0.72], ["Si", -8.31, 4.41, 2.81], ["Si", -15.84, 2.83, -2.64], ["Si", -6.06, 8.29, -6.13], ["Si", -8.84, 10.21, -0.81], ["Si", -8.2, 8.24, -4.35], ["Si", -6.29, 10.09, -2.66], ["Si", -15.47, 4.52, -6.1], ["Si", -8.61, 2.85, -7.67], ["Si", -8.33, 8.23, 2.78], ["Si", -15.83, 6.35, -2.63], ["Si", -15.39, 8.22, -6.06], ["Si", -8.53, 6.48, -7.6], ["Si", -17.8, 8.26, -4.18], ["Si", -6.12, 6.44, -9.57], ["Si", -10.51, -2.75, -6.13], ["Si", -13.23, 10.08, -7.56], ["Si", -12.95, 8.25, -11.09], ["Si", -10.96, -0.92, -2.49], ["Si", -10.53, 8.38, 0.91], ["Si", -3.85, 6.4, -0.84], ["Si", -3.31, 4.54, -4.21], ["Si", -1.34, 6.32, -2.79], ["Si", -10.56, 0.94, -6.08], ["Si", -13.28, 2.76, -0.68], ["Si", -12.99, 0.91, -4.15], ["Si", -11.08, 2.83, -2.55], ["Si", -10.44, 11.81, 0.75], ["Si", -13.14, 6.35, -7.63], ["Si", -3.43, 8.25, -4.33], ["Si", -11.01, 6.41, -9.44], ["Si", -10.59, 4.65, -6.2], ["Si", -13.5, 6.54, -0.81], ["Si", -12.87, 4.57, -4.12], ["Si", -11.13, 6.37, -2.61], ["Si", -15.33, 0.91, 0.82], ["Si", -8.73, 10.06, -7.49], ["Si", -8.13, 8.26, -11.08], ["Si", -6.03, -0.87, -2.65], ["Ni", -14.06, 2.8, 1.6], ["Ni", -12.09, 12.05, -2.08], ["Ni", -12.75, 0.92, 0.56], ["Ni", -1.39, 10.05, -7.45], ["Ni", -9.76, 4.55, 5.35], ["Ni", -4.5, 2.81, -5.43], ["Ni", -2.56, 0.89, -2.05], ["Ni", -10.57, 4.58, 2.99], ["Ni", -3.98, 2.72, -3.02], ["Ni", -12.85, 4.66, 0.37], ["Ni", -1.47, 2.78, -0.48], ["Ni", -9.87, 8.27, -1.46], ["Ni", -14.13, 10.08, -5.38], ["Ni", -12.29, 8.28, -1.96], ["Ni", -10.46, 8.26, -3.94], ["Ni", -13.47, 10.23, -3.0], ["Ni", -12.87, 8.21, -6.42], ["Ni", -11.21, 10.1, -0.46], ["Ni", -5.02, 0.94, -1.37], ["Ni", -9.38, 2.81, -5.46], ["Ni", -7.5, 0.96, -1.86], ["Ni", -6.97, 2.76, -4.88], ["Ni", -5.56, 0.98, -3.83], ["Ni", -8.78, 2.8, -3.0], ["Ni", -7.97, 0.97, -6.49], ["Ni", -6.51, 2.78, -0.34], ["Ni", -14.61, 8.18, -8.27], ["Ni", -7.54, 11.94, -2.05], ["Ni", -7.13, 2.62, 2.09], ["Ni", -5.59, 11.89, -3.86], ["Ni", -8.42, 0.92, 0.64], ["Ni", -15.99, 10.07, -7.29], ["Ni", -5.1, 4.58, -1.43], ["Ni", -9.37, 6.42, -5.5], ["Ni", -6.93, 6.42, -4.93], ["Ni", -5.61, 4.55, -3.87], ["Ni", -8.81, 6.42, -3.0], ["Ni", -7.91, 4.63, -6.45], ["Ni", -6.51, 6.4, -0.44], ["Ni", -14.52, 0.89, -1.36], ["Ni", -9.55, 6.46, 1.61], ["Ni", -16.92, 0.93, -1.93], ["Ni", -7.02, 6.4, 2.0], ["Ni", -15.24, 0.89, -3.8], ["Ni", -8.72, 6.35, 3.91], ["Ni", -8.16, 4.55, 0.5], ["Ni", -15.9, 2.76, -0.36], ["Ni", -5.04, 8.27, -1.41], ["Ni", -7.48, 8.22, -1.98], ["Ni", -7.11, 10.16, -4.93], ["Ni", -5.68, 8.28, -3.87], ["Ni", -8.82, 10.07, -3.13], ["Ni", -6.56, 10.05, -0.4], ["Ni", -14.6, 4.6, -1.48], ["Ni", -16.62, 6.38, -4.81], ["Ni", -15.13, 4.57, -3.88], ["Ni", -8.7, 2.78, -9.91], ["Ni", -8.21, 8.3, 0.48], ["Ni", -6.29, 2.82, -7.28], ["Ni", -9.35, 6.4, -12.32], ["Ni", -7.34, 4.6, -8.85], ["Ni", -16.56, 10.08, -4.84], ["Ni", -15.13, 8.24, -3.78], ["Ni", -8.77, 6.44, -9.85], ["Ni", -17.65, 8.25, -6.45], ["Ni", -6.28, 6.42, -7.34], ["Ni", -9.8, 8.26, -8.26], ["Ni", -4.63, 2.74, 1.46], ["Ni", -12.18, 8.24, -8.8], ["Ni", -11.76, -0.9, -4.87], ["Ni", -10.42, 8.26, -10.7], ["Ni", -13.51, -0.92, -2.93], ["Ni", -3.17, 0.91, 0.4], ["Ni", -9.72, 0.96, -8.47], ["Ni", -2.62, 4.57, -2.02], ["Ni", -2.15, 6.42, -4.94], ["Ni", -4.04, 6.41, -3.14], ["Ni", -12.78, 8.29, 0.47], ["Ni", -11.14, 2.76, -7.34], ["Ni", -12.05, 0.93, -1.8], ["Ni", -11.78, 2.72, -4.85], ["Ni", -10.4, 0.92, -3.72], ["Ni", -13.51, 2.75, -2.94], ["Ni", -12.86, 0.96, -6.43], ["Ni", -4.6, 10.05, -5.56], ["Ni", -12.18, 4.54, -8.89], ["Ni", -2.16, 10.1, -4.95], ["Ni", -10.42, 4.61, -10.7], ["Ni", -3.99, 10.06, -3.03], ["Ni", -3.09, 8.29, -6.56], ["Ni", -9.95, 4.53, -1.39], ["Ni", -14.21, 6.34, -5.49], ["Ni", -11.77, 6.4, -5.0], ["Ni", -10.43, 4.61, -3.84], ["Ni", -13.54, 6.44, -3.08], ["Ni", -12.86, 4.48, -6.42], ["Ni", -11.22, 6.48, -0.3], ["Ni", -4.97, 8.32, -8.27], ["Ni", -9.34, -0.89, -5.39], ["Ni", -7.38, 8.27, -8.78], ["Ni", -6.92, -0.9, -4.84], ["Ni", -15.15, 11.95, -3.82], ["Ni", -8.72, -0.93, -2.93], ["Ni", -17.63, 0.89, 0.44], ["Ni", -6.49, 10.14, -7.34]]}, "run_times": ["relaxations with the learned potential PET-MAD, and not DFT, 4 runs (169 to 192 atoms): 67 to 111 s each on 4 vCPUs (AMD EPYC).", "PBEsol test for moments, in VASP, 4 runs (169 to 192 atoms): 772 to 1,507 s each on 32 vCPUs (AMD EPYC, Intel Xeon).", "PBEsol relaxation, in VASP, 9 runs (169 to 192 atoms): 362 to 3,464 s each on 32 vCPUs (AMD EPYC, Intel Xeon).", "r²SCAN single point with optical matrix elements, in VASP, 6 runs (169 to 192 atoms): 1,234 to 2,447 s each on 32 vCPUs (AMD EPYC, Intel Xeon).", "PBEsol single point with optical matrix elements, in VASP, 6 runs (169 to 192 atoms): 1,063 to 1,901 s each on 32 vCPUs (AMD EPYC, Intel Xeon).", "LDA single point with optical matrix elements, in VASP, 6 runs (169 to 192 atoms): 1,254 to 2,174 s each on 32 vCPUs (AMD EPYC, Intel Xeon)."]}